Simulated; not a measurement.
{"series": "Wet etching of Si(OSiH₃)₃–GeH₃, with 3 further water molecules", "what_changes": "the etchant", "about": "These values are gathered from the members' own records, and the series may have further members that aren't given here. A pair of members is compared in the methods that have both. The methods disagree on it if two put it in opposite orders, each by more than any stated margin, and it's otherwise too close to tell if one is within that margin. Signs are counted likewise. A percentage is null where the mean size is within the margin. Agreement between methods doesn't show that they're right.", "quantities": [{"quantity": "the free-energy barrier at 25 °C, in kJ/mol, as the largest rise from the separate reactants, their complex or an intermediate", "methods_and_checks": ["Each cluster is a free molecule, whose name gives the bond that breaks after a dash, or as atoms 1 and 2 of its SMILES, and one step's rate isn't a film's etch rate. The functionals' values are def2-TZVPD single points by PySCF 2.15.1, in SMD water unless another continuum is named, on B3LYP-D4's structures, which a learned potential proposed, and with B3LYP-D4's vibrations. Any CCSD(T) is Psi4 1.11's DLPNO, with MP2's correction to the basis limit and ωB97M-V's solvation. The separate reactants are the cluster alone, and the etchant with its waters, each at 1 mol/L but for water, which is pure. Every method's barrier is along the path whose top is the lowest found by ωB97M-V, though it may start from a minimum beside that path, and every method's highest free energy is on that same path, which needn't be the lowest by the other methods. These calculations missed their check against measurements. ωB97M-V's barriers are 13 kJ/mol (17%) off on average for molecules in water, and order 49 of 53 clearly different pairs rightly, but its differences are about as far off as the measured ones are large. Against films' etch rates it's 27 kJ/mol (30%) off for Si, Ge and their compounds, and 44 (54%) too low for metals' oxides. It orders only 24 of 35 clear pairs of films rightly, and wrongly makes nitride faster than silica in dilute HF, and Ge slower than Si in H₂O₂.", {"for": ["OH⁻"], "about": "Water's own path also runs in such a bath, so a barrier above water's doesn't mean that this etchant slows the step."}, {"for": ["H₂O₂, as an oxidant", "HO₂⁻, as an oxidant", "peracetic acid, as an oxidant"], "about": "In our oxidations by peroxides, ωB97M-V is on average 14 kJ/mol (about 12% of the barrier) above CCSD(T) at 100 highest saddles whose O–O is over 1.7 Å, by up to 49, but on average level with it at 292 shorter ones. So a barrier with a long O–O is probably too high, and its choice between two mechanisms with unlike O–O lengths is unreliable."}, {"for": ["H₂O₂, as an oxidant", "HO₂⁻, as an oxidant", "peracetic acid, as an oxidant"], "about": "The products' complex is the lowest oxidised form that was found, which may lie further steps beyond the last saddle."}], "members": [{"member": "water", "note": "Associative.", "ωB97M-V": 92.3, "PBE0-D3(BJ)": 94.9, "r²SCAN-D4": 88.7, "LC-ωPBE-D3(BJ)": 105.6, "ωB97M-V in C-PCM": 100.1}, {"member": "OH⁻", "note": "Associative.", "ωB97M-V": 43.9, "PBE0-D3(BJ)": 51.3, "r²SCAN-D4": 41.9, "LC-ωPBE-D3(BJ)": 52.0, "ωB97M-V in C-PCM": 44.2}, {"member": "HF", "note": "Associative. Its record lists a doubt.", "ωB97M-V": 77.6, "PBE0-D3(BJ)": 83.2, "r²SCAN-D4": 73.1, "LC-ωPBE-D3(BJ)": 94.7, "ωB97M-V in C-PCM": 92.6}, {"member": "F⁻", "note": "Associative. Its record lists a doubt.", "ωB97M-V": 42.7, "PBE0-D3(BJ)": 53.3, "r²SCAN-D4": 42.6, "LC-ωPBE-D3(BJ)": 69.8, "ωB97M-V in C-PCM": 50.9}, {"member": "HF₂⁻", "note": "Associative.", "ωB97M-V": 69.2, "PBE0-D3(BJ)": 73.5, "r²SCAN-D4": 61.9, "LC-ωPBE-D3(BJ)": 89.0, "ωB97M-V in C-PCM": 67.7}, {"member": "H₂O₂, as an oxidant", "note": "Oxidation in several steps. Its record lists a doubt.", "ωB97M-V": 107.4, "LC-ωPBE-D3(BJ)": 115.6, "ωB97M-V in C-PCM": 115.7}, {"member": "HO₂⁻, as an oxidant", "note": "Oxidation in several steps. Its record lists a doubt.", "ωB97M-V": 47.3, "PBE0-D3(BJ)": 49.9, "r²SCAN-D4": 43.4, "LC-ωPBE-D3(BJ)": 75.9, "ωB97M-V in C-PCM": 46.6}, {"member": "peracetic acid, as an oxidant", "note": "Oxidation in several steps.", "ωB97M-V": 86.4, "PBE0-D3(BJ)": 76.8, "r²SCAN-D4": 59.1, "LC-ωPBE-D3(BJ)": 100.4, "ωB97M-V in C-PCM": 100.9}]}, {"quantity": "the path's highest free energy above the separate reactants at 25 °C, in kJ/mol", "methods_and_checks": ["Each cluster is a free molecule, whose name gives the bond that breaks after a dash, or as atoms 1 and 2 of its SMILES, and one step's rate isn't a film's etch rate. The functionals' values are def2-TZVPD single points by PySCF 2.15.1, in SMD water unless another continuum is named, on B3LYP-D4's structures, which a learned potential proposed, and with B3LYP-D4's vibrations. Any CCSD(T) is Psi4 1.11's DLPNO, with MP2's correction to the basis limit and ωB97M-V's solvation. The separate reactants are the cluster alone, and the etchant with its waters, each at 1 mol/L but for water, which is pure. Every method's barrier is along the path whose top is the lowest found by ωB97M-V, though it may start from a minimum beside that path, and every method's highest free energy is on that same path, which needn't be the lowest by the other methods. These calculations missed their check against measurements. ωB97M-V's barriers are 13 kJ/mol (17%) off on average for molecules in water, and order 49 of 53 clearly different pairs rightly, but its differences are about as far off as the measured ones are large. Against films' etch rates it's 27 kJ/mol (30%) off for Si, Ge and their compounds, and 44 (54%) too low for metals' oxides. It orders only 24 of 35 clear pairs of films rightly, and wrongly makes nitride faster than silica in dilute HF, and Ge slower than Si in H₂O₂.", {"for": ["OH⁻"], "about": "Water's own path also runs in such a bath, so a barrier above water's doesn't mean that this etchant slows the step."}, {"for": ["H₂O₂, as an oxidant", "HO₂⁻, as an oxidant", "peracetic acid, as an oxidant"], "about": "In our oxidations by peroxides, ωB97M-V is on average 14 kJ/mol (about 12% of the barrier) above CCSD(T) at 100 highest saddles whose O–O is over 1.7 Å, by up to 49, but on average level with it at 292 shorter ones. So a barrier with a long O–O is probably too high, and its choice between two mechanisms with unlike O–O lengths is unreliable."}, {"for": ["H₂O₂, as an oxidant", "HO₂⁻, as an oxidant", "peracetic acid, as an oxidant"], "about": "The products' complex is the lowest oxidised form that was found, which may lie further steps beyond the last saddle."}], "members": [{"member": "water", "ωB97M-V": 92.3, "PBE0-D3(BJ)": 94.9, "r²SCAN-D4": 88.7, "LC-ωPBE-D3(BJ)": 105.6, "ωB97M-V in C-PCM": 100.1}, {"member": "OH⁻", "ωB97M-V": 43.9, "PBE0-D3(BJ)": 51.3, "r²SCAN-D4": 41.9, "LC-ωPBE-D3(BJ)": 52.0, "ωB97M-V in C-PCM": 44.2}, {"member": "HF", "ωB97M-V": 77.6, "PBE0-D3(BJ)": 83.2, "r²SCAN-D4": 73.1, "LC-ωPBE-D3(BJ)": 94.7, "ωB97M-V in C-PCM": 92.6}, {"member": "F⁻", "ωB97M-V": 42.7, "PBE0-D3(BJ)": 53.3, "r²SCAN-D4": 42.6, "LC-ωPBE-D3(BJ)": 69.8, "ωB97M-V in C-PCM": 50.9}, {"member": "HF₂⁻", "ωB97M-V": 69.2, "PBE0-D3(BJ)": 73.5, "r²SCAN-D4": 61.9, "LC-ωPBE-D3(BJ)": 89.0, "ωB97M-V in C-PCM": 67.7}, {"member": "H₂O₂, as an oxidant", "ωB97M-V": 107.4, "LC-ωPBE-D3(BJ)": 115.6, "ωB97M-V in C-PCM": 115.7}, {"member": "HO₂⁻, as an oxidant", "ωB97M-V": 47.3, "PBE0-D3(BJ)": 49.9, "r²SCAN-D4": 43.4, "LC-ωPBE-D3(BJ)": 75.9, "ωB97M-V in C-PCM": 46.6}, {"member": "peracetic acid, as an oxidant", "ωB97M-V": 86.4, "PBE0-D3(BJ)": 76.8, "r²SCAN-D4": 59.1, "LC-ωPBE-D3(BJ)": 100.4, "ωB97M-V in C-PCM": 100.9}]}, {"quantity": "the free energy of the whole reaction with the neutral reagent, between separate molecules with no explicit water at 25 °C, in kJ/mol", "methods_and_checks": ["Each cluster is a free molecule, whose name gives the bond that breaks after a dash, or as atoms 1 and 2 of its SMILES, and one step's rate isn't a film's etch rate. The functionals' values are def2-TZVPD single points by PySCF 2.15.1, in SMD water unless another continuum is named, on B3LYP-D4's structures, which a learned potential proposed, and with B3LYP-D4's vibrations. Any CCSD(T) is Psi4 1.11's DLPNO, with MP2's correction to the basis limit and ωB97M-V's solvation. The separate reactants are the cluster alone, and the etchant with its waters, each at 1 mol/L but for water, which is pure.", "Against eight measured equilibria, ωB97M-V's net reactions are 28 kJ/mol (109%) too favourable for the four in which HF replaces a borate's OH, and 6 (47%) off on average for the rest.", {"for": ["HF"], "about": "Against the NBS tables (Wagman et al., J. Phys. Chem. Ref. Data 11, Suppl. 2, 1982), ωB97M-V in SMD hydrates a lone HF 14 kJ/mol (43%) too weakly, and a water 4 kJ/mol (16%) too strongly, which by itself makes the side with HF too high."}], "members": [{"member": "water", "ωB97M-V": -110.4, "PBE0-D3(BJ)": -95.1, "r²SCAN-D4": -109.7, "LC-ωPBE-D3(BJ)": -100.6, "CCSD(T)": -107.8, "ωB97M-V in C-PCM": -114.5}, {"member": "HF", "ωB97M-V": -142.6, "PBE0-D3(BJ)": -125.6, "r²SCAN-D4": -144.2, "LC-ωPBE-D3(BJ)": -130.9, "CCSD(T)": -141.5, "ωB97M-V in C-PCM": -144.8}, {"member": "H₂O₂, as an oxidant", "ωB97M-V": -474.0, "PBE0-D3(BJ)": -453.6, "r²SCAN-D4": -466.6, "LC-ωPBE-D3(BJ)": -467.4, "CCSD(T)": -480.9, "ωB97M-V in C-PCM": -470.5}, {"member": "peracetic acid, as an oxidant", "ωB97M-V": -477.4, "PBE0-D3(BJ)": -454.6, "r²SCAN-D4": -460.5, "LC-ωPBE-D3(BJ)": -471.8, "CCSD(T)": -481.5, "ωB97M-V in C-PCM": -471.9}], "agreement": {"margin": 4.0, "all methods": {"on_each_member's_sign": {"agree": 4, "disagree": 0}, "on_each_pair's_order": {"agree": 5, "disagree": 1}}, "PBE0-D3(BJ) against ωB97M-V": {"on_each_member's_sign": {"agree": 4, "disagree": 0}, "on_each_pair's_order": {"agree": 5, "disagree": 0, "too_close_to_tell": 1}, "mean_difference": 18.9, "mean_absolute_difference_as_percent_of_the_mean_size": 6.3, "mean_absolute_difference_in_changes_between_members_as_percent_of_their_mean_size": 1.8}, "r²SCAN-D4 against ωB97M-V": {"on_each_member's_sign": {"agree": 4, "disagree": 0}, "on_each_pair's_order": {"agree": 5, "disagree": 0, "too_close_to_tell": 1}, "mean_difference": 5.85, "mean_absolute_difference_as_percent_of_the_mean_size": 2.2, "mean_absolute_difference_in_changes_between_members_as_percent_of_their_mean_size": 4.3}, "LC-ωPBE-D3(BJ) against ωB97M-V": {"on_each_member's_sign": {"agree": 4, "disagree": 0}, "on_each_pair's_order": {"agree": 5, "disagree": 0, "too_close_to_tell": 1}, "mean_difference": 8.42, "mean_absolute_difference_as_percent_of_the_mean_size": 2.8, "mean_absolute_difference_in_changes_between_members_as_percent_of_their_mean_size": 1.5}, "CCSD(T) against ωB97M-V": {"on_each_member's_sign": {"agree": 4, "disagree": 0}, "on_each_pair's_order": {"agree": 5, "disagree": 0, "too_close_to_tell": 1}, "mean_difference": -1.82, "mean_absolute_difference_as_percent_of_the_mean_size": 1.2, "mean_absolute_difference_in_changes_between_members_as_percent_of_their_mean_size": 2.4}, "ωB97M-V in C-PCM against ωB97M-V": {"on_each_member's_sign": {"agree": 4, "disagree": 0}, "on_each_pair's_order": {"agree": 5, "disagree": 0, "too_close_to_tell": 1}, "mean_difference": 0.675, "mean_absolute_difference_as_percent_of_the_mean_size": 1.3, "mean_absolute_difference_in_changes_between_members_as_percent_of_their_mean_size": 2.4}}}]}